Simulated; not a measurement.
{"formula": "BaSrSn", "space_group": "Pnma", "property": "electronic permittivity and Born charges", "method": {"name": "HSE06 perturbation theory, with the ions held, on the structure from r²SCAN", "program": "dft", "known_error": "In our tests of HSE06 on 19 crystals without moments, the electronic permittivity was typically 2% from the measured one, and at worst 35% too low."}, "notes": ["The structure's stability wasn't tested in HSE06.", "The values leave out spin–orbit coupling."], "caution": "Some of these results are doubtful; see the notes after them.", "structure": {"cell": {"a": 8.955, "b": 5.484, "c": 10.153}, "sites": [["Ba", "4c", 0.0228, 0.25, 0.1797], ["Sr", "4c", 0.1474, 0.25, 0.5754], ["Sn", "4c", 0.2643, 0.25, 0.8944]], "relaxed_in": "r²SCAN", "starting_structure": "a calculated one from the Alexandria database"}, "values": {"electronic_permittivity": null, "refractive_index": null, "principal_refractive_indices": null, "birefringence": null, "reflectance_below_the_gap": null, "electronic_polarisability_Å3_per_formula_unit": null, "electronic_permittivity_tensor": null, "born_charges_e": null}, "ground_state": {"method": "r²SCAN", "program": "dft", "energy_above_hull_meV_per_atom": 0, "magnetic_order": "none"}, "notes_on_the_results": {"notes": ["The numbers that follow are only as calculated, and are too unsure to count as results. The response to a field didn't converge with the k-points of our usual mesh, and no finer one was run.", "Electronic permittivity ε∞, with the ions held: 12.37 along a, 11.86 along b and 12.18 along c, with a mean of 12.14. Well below the gap and above the vibrations, the mean gives a refractive index of 3.484, and the birefringence is 0.074.", "Born charges in e, as means over directions: Ba +2.43 (principal values +2.12, +2.42 and +2.74), Sr +1.67, Sn −4.10.", "Where the gap without exact exchange is narrow or closed, as it is here, HSE06's electronic permittivity can be far off.", "The remaining notes are on the crystal's structure and ground state.", "In r²SCAN, a gap as narrow as this crystal's is often half the real one, or less."]}, "run_times": {"this_property": ["HSE06 single point (12 atoms, 16 k-points): 22 s on 16 vCPUs (Intel Xeon).", "HSE06 DFPT permittivity and Born charges with their ground state (12 atoms, 16 k-points): 24 min on 32 vCPUs (Intel Xeon).", "Together these used 13 vCPU-hours."]}}